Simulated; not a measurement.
{"formula": "MnCr2S4", "space_group": "C2/m", "property": "infrared spectrum", "method": {"name": "r²SCAN, from the harmonic vibrations at Γ and the Born charges, with those charges from Berry phases, and with the electronic permittivity in PBEsol+U (U = 2.8 eV on Cr and 3.9 eV on Mn)", "program": "dft", "known_error": "In our tests of r²SCAN on 200 measured infrared and Raman lines of 41 crystals, half of the frequencies were within 1.6% and nine in ten within 7%, soft ones worst, but no intensity was compared with a measurement; none of those tests was on a magnet."}, "notes": ["By symmetry, the optical modes are 6Ag + 3Bg, seen in Raman spectra alone; and 3Au + 6Bu, seen in infrared spectra alone.", "Only a few kinds of bond are examined in naming a mode's motion, so it may also stretch others.", "The lines are at their harmonic, transverse frequencies. Stability away from Γ wasn't calculated. Intensities are areas, averaged over directions and for a mole of the formula as it's written. A relative one has the largest as 100, and is null where symmetry forbids the line. Brackets give the direction of the field that is absorbed. Only the main shares of the kinetic energy are given.", "The remaining notes are on the crystal's structure and ground state.", "A real form can lie above another if it is made at high pressure or temperature. DFT can also misrank two forms, as r²SCAN puts rutile above anatase, and hcp Co above bcc.", "r²SCAN can choose the wrong magnetic order, or give one to a crystal that really has none."], "caution": "Some of these results are doubtful; see the notes after them.", "structure": {"cell": {"a": 13.149, "b": 3.504, "c": 5.971, "beta": 117.55}, "sites": [["Mn", "2a", 0, 0, 0], ["Cr", "4i", 0.2571, 0, 0.2411], ["S", "4i", 0.1299, 0, 0.7982], ["S", "4i", 0.3597, 0, 0.6995]], "relaxed_in": "r²SCAN", "starting_structure": "a calculated one from the Materials Project"}, "values": {"infrared_active_lines": 9, "strongest_line_cm-1": 315, "its_intensity_km_per_mol": 605, "total_intensity_km_per_mol": 2584, "highest_polar_longitudinal_frequency_cm-1": 379, "lines": [{"frequency_cm-1": 99, "symmetry": "Au (∥ b)", "relative_intensity": 12, "raman_active": false, "kinetic_energy": "Mn 78%", "motion": "stretches Mn–S"}, {"frequency_cm-1": 148, "symmetry": "Bu (⊥ b)", "relative_intensity": 3, "raman_active": false, "kinetic_energy": "Mn 76%, Cr 15%", "motion": "stretches Mn–S"}, {"frequency_cm-1": 150, "symmetry": "Bg", "relative_intensity": null, "raman_active": true, "kinetic_energy": "Cr 64%, S 36%"}, {"frequency_cm-1": 170, "symmetry": "Ag", "relative_intensity": null, "raman_active": true, "kinetic_energy": "S 51%, Cr 49%"}, {"frequency_cm-1": 186, "symmetry": "Bu (⊥ b)", "relative_intensity": 48, "raman_active": false, "kinetic_energy": "Mn 75%, S 18%", "motion": "stretches Mn–S"}, {"frequency_cm-1": 203, "symmetry": "Ag", "relative_intensity": null, "raman_active": true, "kinetic_energy": "Cr 65%, S 35%"}, {"frequency_cm-1": 245, "symmetry": "Bu (⊥ b)", "relative_intensity": 27, "raman_active": false, "kinetic_energy": "S 89%"}, {"frequency_cm-1": 246, "symmetry": "Au (∥ b)", "relative_intensity": 85, "raman_active": false, "kinetic_energy": "S 89%"}, {"frequency_cm-1": 249, "symmetry": "Bg", "relative_intensity": null, "raman_active": true, "kinetic_energy": "S 98%"}, {"frequency_cm-1": 270, "symmetry": "Ag", "relative_intensity": null, "raman_active": true, "kinetic_energy": "S 81%, Cr 19%"}, {"frequency_cm-1": 291, "symmetry": "Ag", "relative_intensity": null, "raman_active": true, "kinetic_energy": "S 79%, Cr 21%", "motion": "stretches Cr–S"}, {"frequency_cm-1": 303, "symmetry": "Bg", "relative_intensity": null, "raman_active": true, "kinetic_energy": "S 67%, Cr 33%", "motion": "stretches Cr–S"}, {"frequency_cm-1": 310, "symmetry": "Bu (⊥ b)", "relative_intensity": 76, "raman_active": false, "kinetic_energy": "S 65%, Cr 31%", "motion": "stretches Cr–S"}, {"frequency_cm-1": 315, "symmetry": "Au (∥ b)", "relative_intensity": 100, "raman_active": false, "kinetic_energy": "S 58%, Cr 42%", "motion": "stretches Cr–S"}, {"frequency_cm-1": 321, "symmetry": "Ag", "relative_intensity": null, "raman_active": true, "kinetic_energy": "S 65%, Cr 35%", "motion": "stretches Cr–S"}, {"frequency_cm-1": 337, "symmetry": "Bu (⊥ b)", "relative_intensity": 50, "raman_active": false, "kinetic_energy": "S 70%, Cr 26%", "motion": "stretches Cr–S"}, {"frequency_cm-1": 349, "symmetry": "Ag", "relative_intensity": null, "raman_active": true, "kinetic_energy": "S 88%", "motion": "stretches Cr–S and Mn–S"}, {"frequency_cm-1": 367, "symmetry": "Bu (⊥ b)", "relative_intensity": 26, "raman_active": false, "kinetic_energy": "S 59%, Cr 41%", "motion": "stretches Cr–S"}]}, "ground_state": {"method": "r²SCAN", "program": "dft", "energy_above_hull_meV_per_atom": 32, "magnetic_order": "antiferromagnetic"}, "notes_on_the_results": {"notes": ["HSE06 gave no electronic permittivity. The response to a field didn't converge with the k-points of our usual mesh, and no finer one was run. So PBEsol stood in for HSE06, with a U of 2.8 eV on Cr and 3.9 eV on Mn. In our tests PBEsol+U's value was 8 to 34% above HSE06's in seven magnets, and 81% in one with a narrow gap, so it doesn't compare well with another crystal's in HSE06.", "The second strongest line, at 246 cm⁻¹, is 85% as strong as the strongest, so a small error could make them change places.", "The Born charges, as means over directions and each element's atoms, are 2.82 for Mn, 2.33 for Cr and −1.87 for S. A line's dipole needn't follow from the mean Born charges, since their principal values run from 1.77 to 3.89 for Mn, from 1.00 to 3.17 for Cr and from −2.88 to −0.86 for S.", "The remaining notes are on the crystal's structure and ground state.", "The crystal lies 32 meV per atom above another structure of this formula, a measured one (COD 9012044) in space group Fd-3m.", "Without a U, the gap in r²SCAN of a compound with moments on an open d shell can be several times too narrow."]}, "run_times": {"this_property": ["r²SCAN finite-difference Γ-point phonons with their ground state (14 atoms, 120 k-points, spin-polarised): 11 min on 16 vCPUs (AMD EPYC).", "r²SCAN single point with Berry-phase polarisation, 15 runs (14 atoms, 11×11×11 k-mesh, spin-polarised): 6.2 to 28 min each on 32 vCPUs (AMD EPYC), summing to 2.9 h.", "HSE06 single point (14 atoms, 36 k-points, spin-polarised): 29 s on 16 vCPUs (AMD EPYC).", "HSE06 DFPT permittivity and Born charges with their ground state (14 atoms, 36 k-points, spin-polarised): 30 min on 32 vCPUs (AMD EPYC).", "PBEsol+U single point (14 atoms, 48 k-points, spin-polarised): 11 s on 4 vCPUs (AMD EPYC).", "PBEsol+U single point (14 atoms, 216 k-points, spin-polarised): 14 s on 16 vCPUs (AMD EPYC).", "PBEsol+U single point with band energies, 3 runs (14 atoms, 216 k-points, spin-polarised): from 10 s (bands at 20 k-points) to 19 s (bands at 169 k-points) on 16 vCPUs (AMD EPYC), summing to 39 s.", "PBEsol+U DFPT permittivity and Born charges with their ground state (14 atoms, 120 k-points, 384-point k-mesh for the field's response in a reduced basis, spin-polarised): 8.1 min on 32 vCPUs (AMD EPYC).", "Together these used 116 vCPU-hours."]}}